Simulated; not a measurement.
{"formula": "BiScS3", "space_group": "P2_1/m", "property": "spin–orbit splittings at the band edges", "method": {"name": "r²SCAN with spin–orbit coupling", "program": "dft", "known_error": "In our tests on 11 semiconductors with no atom heavier than tellurium, r²SCAN's split-off energies were typically 5% under the measured ones (in Carrier and Wei, arXiv:cond-mat/0403409), while its gaps are usually too narrow, and its spin splittings have had only one test against measurement (Sakano et al., arXiv:1205.3005)."}, "notes": ["The bands, and so the gap, were made self-consistent with spin–orbit coupling, with no atom moved.", "The crystal has an inversion, which with time reversal keeps every level twofold, so no band's spins are split.", "Coordinates of k are in the reciprocal axes of the conventional cell.", "The remaining notes are on the crystal's structure and ground state.", "Without spin–orbit coupling, the gap in r²SCAN+rVV10 of a compound of Pb, Bi or Po can be far wider than the real one, as it is in PbTe and Bi₂Te₃.", "With spin–orbit coupling a gap in r²SCAN+rVV10 is usually too narrow, so it needn't be nearer the real one than the gap without."], "structure": {"cell": {"a": 6.359, "b": 3.829, "c": 10.659, "beta": 104.26}, "sites": [["Bi", "2e", 0.1297, 0.25, 0.1606], ["Sc", "2e", 0.2619, 0.25, 0.5169], ["S", "2e", 0.5169, 0.25, 0.3563], ["S", "2e", 0.7254, 0.25, 0.9665], ["S", "2e", 0.9553, 0.25, 0.63]], "relaxed_in": "r²SCAN+rVV10", "starting_structure": "a calculated one from the Alexandria database"}, "values": {"r²SCAN_gap_without_the_coupling_eV": 1.36, "r²SCAN_gap_with_the_coupling_eV": 1.06, "valence_top_at": "near k = (0.2, 0, 0.32)", "conduction_bottom_at": "zone-boundary point k = (0.5, 0, −0.5)", "valence_spin_splitting_meV": 0, "valence_spin_splitting_coefficient_α_eV_Å": 0, "conduction_spin_splitting_meV": 0, "conduction_spin_splitting_coefficient_α_eV_Å": 0}, "ground_state": {"method": "r²SCAN+rVV10", "program": "dft", "energy_above_hull_meV_per_atom": 50, "magnetic_order": "none"}, "notes_on_the_results": {"notes": ["Without the coupling, neither edge is a threefold level that lies clear of the other bands, so no split-off energy is given."]}, "run_times": {"this_property": ["r²SCAN single point, 2 runs (10 atoms): 7 s (36 k-points) and 18 s (150 k-points) on 4 vCPUs (Intel Xeon).", "r²SCAN single point with band energies (10 atoms, 36 k-points, bands at 101 k-points): 6 s on 16 vCPUs (AMD EPYC).", "r²SCAN single point with band energies, 2 runs (10 atoms, 36 k-points): 5 s (bands at 10 k-points) and 6 s (bands at 24 k-points) on 4 vCPUs (AMD EPYC).", "r²SCAN+SOC single point with band energies (10 atoms, 36 k-points, with a search for the band edges): 1.9 min on 16 vCPUs (AMD EPYC).", "Together these used 34 vCPU-minutes."]}}